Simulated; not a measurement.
{"formula": "SrRhF6", "space_group": "P-1", "property": "Bader charges", "method": {"name": "r²SCAN, with Bader's analysis of the density", "program": "our DFT code", "known_error": "In our tests on over 100 crystals, our DFT code's and VASP's mean charges of an element differed by 0.01 e in the median, and by about 0.3 e at most, in perchlorates, where our DFT code's match a calculation with all the electrons."}, "notes": ["A Bader charge is not an oxidation state: in a salt it's usually smaller, and in an alloy it also counts how the atoms share the space.", "Our own script averages the atoms' charges, and gives any maximum of the density on a bond between two like atoms of a non-metal or metalloid to those atoms.", "The remaining notes are on the crystal's structure and ground state.", "r²SCAN can choose the wrong magnetic order, or give one to a crystal that really has none."], "caution": "The crystal's structure or ground state is in some doubt; see the notes after the results.", "structure": {"cell": {"a": 4.606, "b": 4.765, "c": 4.798, "alpha": 97.97, "beta": 97.88, "gamma": 98.38}, "sites": [["Sr", "1a", 0, 0, 0], ["Rh", "1h", 0.5, 0.5, 0.5], ["F", "2i", 0.1606, 0.5636, 0.2594], ["F", "2i", 0.2593, 0.1648, 0.5657], ["F", "2i", 0.4377, 0.7481, 0.8381]], "relaxed_in": "r²SCAN", "starting_structure": "a calculated one from the Materials Project"}, "values": {"mean_charges_e": {"Sr": 1.78, "Rh": 2.02, "F": -0.63}, "mean_basin_volumes_Å3": {"Sr": 16.5, "Rh": 10.3, "F": 12.5}}, "ground_state": {"method": "r²SCAN", "program": "our DFT code", "energy_above_hull_meV_per_atom": 0, "magnetic_order": "ferromagnetic", "kind_of_order_is_decided_in_this_method": false}, "notes_on_the_results": {"notes": ["The remaining notes are on the crystal's structure and ground state.", "The crystal's relaxation began in space group R-3m with 8 atoms in the primitive cell, and didn't keep that symmetry.", "The magnetic order is undecided, since an order that lay near or below parallel spins in rougher runs has no final run on this structure.", "Without a U, the gap in r²SCAN of a compound with moments on an open d shell can be several times too narrow.", "The ground state leaves out spin–orbit coupling, which is strong on Rh, and can change or remove the moments, and with them the order and any gap."]}, "run_times": {"this_property": ["Our DFT code, r²SCAN single point with Bader charges (32 atoms, 128 k-points, spin-polarised): 2.7 min on 16 vCPUs (Intel Xeon)."]}}